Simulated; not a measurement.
{"formula": "Ca3ZnO4", "space_group": "Pmn2_1", "property": "relaxed structure and formation energy", "method": {"name": "r²SCAN", "program": "dft", "known_error": "On oxides and halides in our tests, it missed measured formation enthalpies by 0.07 eV per atom and volumes by 1% on average. Its competing phases and elements may have used any of our builds. Put on one zero, their energies agreed within 0.13 meV per atom in nine of ten, but about one magnetic run in fifty ended in another state."}, "notes": ["A learned potential took the relaxation's first steps, and DFT finished it. No distortion of lower symmetry was looked for, except any that an order of spins or orbitals brings, so the crystal may be unstable against one.", "The hull is built from a list of measured and predicted phases of these elements, in the same method. Most of those were relaxed by a learned potential and then loosely by DFT, which in a few left the potential's cell as it was.", "A label such as Ca1 counts that element's sites, in the structure's order.", "The formation energy is relative to fcc Ca, hcp Zn and O₂ molecules.", "The gap in r²SCAN is typically 20 to 30% too narrow, by our tests."], "structure": {"cell": {"a": 7.629, "b": 6.614, "c": 4.788}, "sites": [["Ca", "2a", 0, 0.145, 0], ["Ca", "4b", 0.2483, 0.3285, 0.5002], ["Zn", "2a", 0, 0.8238, 0.4704], ["O", "2a", 0, 0.1318, 0.5076], ["O", "2a", 0, 0.819, 0.0384], ["O", "4b", 0.2354, 0.6782, 0.5083]], "relaxed_in": "r²SCAN", "before_relaxation": {"source": "a calculated one from the Alexandria database", "space_group": "Pmn2_1", "cell": {"a": 7.701, "b": 6.681, "c": 4.847}, "sites": [["Ca", "2a", 0, 0.1451, 0], ["Ca", "4b", 0.2488, 0.3285, 0.5002], ["Zn", "2a", 0, 0.8241, 0.4712], ["O", "2a", 0, 0.1342, 0.5088], ["O", "2a", 0, 0.8196, 0.0386], ["O", "4b", 0.2368, 0.6772, 0.5094]]}}, "values": {"formation_energy_eV_per_atom": -2.701, "energy_above_hull_meV_per_atom": 122, "cohesive_energy_eV_per_atom": 5.09, "band_gap_eV": 2.93, "gap_is_direct": false, "least_direct_gap_eV": 3.16, "density_g_per_cm3": 3.43, "volume_Å3_per_atom": 15.1, "magnetic_order": "none", "dimensions_of_bonding": 3, "is_polar": true, "nearest_neighbours_Å": {"Zn–O": 2.04, "Ca–O": 2.16}, "neighbours": {"Ca1": "5 O at 2.16 to 2.43 Å [CaO₅ trigonal bipyramid]", "Ca2": "5 O at 2.16 to 2.44 Å [CaO₅ trigonal bipyramid]", "Zn": "5 O (4 at 2.04 to 2.07 and 1 at 2.72 Å)", "O1": "1 Zn at 2.04 Å and 4 Ca (2 at 2.30, 1 at 2.36 and 1 at 2.43 Å)", "O2": "2 Zn at 2.07 and 2.72 Å and 3 Ca at 2.16 Å", "O3": "1 Zn at 2.05 Å and 4 Ca at 2.31 to 2.44 Å"}, "shortest_distances_of_other_pairs_Å": {"Ca–Zn": 3.1, "Ca–Ca": 3.28}, "lowest_mixture_of_other_formulas": [{"formula": "CaO", "space_group": "Fm-3m", "share_of_atoms": 0.75, "formation_energy_eV_per_atom": -3.219, "structure_is_from": "the Materials Project"}, {"formula": "ZnO", "space_group": "P6_3mc", "share_of_atoms": 0.25, "formation_energy_eV_per_atom": -1.636, "structure_is_from": "the Materials Project"}], "energy_above_that_mixture_meV_per_atom": 122}, "notes_on_the_results": {"notes": ["Through its 5 O, each Ca shares edges with 4 Ca and 2 Zn, and corners with 6 Ca (Ca–O–Ca 111 to 176°) and 2 Zn. Through its 5 O, Zn shares edges with 6 Ca, and corners with 6 Ca and 2 Zn (Zn–O–Zn 178°).", "Another structure of this formula, one built by analogy with a form of Ca₃CdO₄, in space group Cmmm, lies 36 meV per atom below the crystal. That structure has a formation energy of −2.737 eV per atom and 12.7 Å³ per atom, and is listed with 8 atoms in its primitive cell. On its own mesh of k-points, that structure's gap is 3.7 eV in r²SCAN.", "No moments survive from a start with parallel spins.", "The band gap is indirect, from the zone-boundary point k = (0.5, 0.5, 0.5) to Γ. The least direct gap lies at Γ. Here k is in the reciprocal axes of the conventional cell."]}, "run_times": {"relaxation_and_ground_state": ["The learned potential PET-MAD, first guess at the structure, which DFT may not use (16 atoms): 14 s on 4 vCPUs (Intel Xeon).", "r²SCAN single point, 2 runs (16 atoms): 25 s (54 k-points, spin-polarised) and 38 s (160 k-points) on 4 vCPUs (AMD EPYC).", "r²SCAN relaxation (16 atoms, 54 k-points, 5 steps): 27 s on 4 vCPUs (AMD EPYC).", "r²SCAN single point with band energies (16 atoms, 54 k-points, bands at 79 k-points): 16 s on 16 vCPUs (AMD EPYC).", "r²SCAN single point with band energies, 2 runs (16 atoms, 54 k-points): 19 s (bands at 20 k-points) and 19 s (bands at 12 k-points) on 4 vCPUs (AMD EPYC).", "Together these used 14 vCPU-minutes."]}}